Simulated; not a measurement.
{"formula": "EuAl4", "space_group": "I4/mmm", "property": "magnetic ordering temperature, exchange couplings and magnons", "method": {"name": "r²SCAN+U (U = 5.4 eV on Eu) linear response, with a classical Monte Carlo", "program": "The DFT code and UppASD 6.0.2"}, "notes": ["These values belong to the calculated collinear order, which may well not be the real one, and another order would have others.", "The spins are turned slightly, with all the electrons free to relax, and the energy is mapped on E = −Σ J e·e over pairs of unit vectors, so a positive J favours parallel spins.", "The model leaves out anisotropy, which can hold a collinear order against a small gain.", "The Curie–Weiss temperature is much rougher than an ordering temperature, and can have the wrong sign where couplings compete.", "A coupling's neighbours are the number of such pairs that an atom of its first site has, on average.", "The remaining notes are on the crystal's structure and ground state.", "r²SCAN puts Eu's filled 4f levels too high, which narrows the gap of a compound of divalent Eu or closes it, and its volume can be 5% too small.", "r²SCAN can choose the wrong magnetic order in a metal."], "caution": "Some of these results are doubtful; see the notes after them.", "structure": {"cell": {"a": 4.339, "c": 11.163}, "sites": [["Eu", "2a", 0, 0, 0], ["Al", "4d", 0, 0.5, 0.25], ["Al", "4e", 0, 0, 0.3859]], "relaxed_in": "r²SCAN", "starting_structure": "a calculated one from the Materials Project"}, "values": {"curie_temperature_K": null, "mean_field_temperature_K": null, "curie_weiss_temperature_K": 22, "model_keeps_the_order": false, "magnon_bandwidth_meV": null, "mean_spins_with_what_they_induce_μB": {"Eu": 7.09}, "chief_couplings": [{"pair": "Eu–Eu", "distance_Å": 4.34, "neighbours": 4, "J_meV": 0.12}, {"pair": "Eu–Eu", "distance_Å": 6.14, "neighbours": 4, "J_meV": 1.08}, {"pair": "Eu–Eu", "distance_Å": 6.37, "neighbours": 8, "J_meV": 0.48}, {"pair": "Eu–Eu", "distance_Å": 8.84, "neighbours": 16, "J_meV": 0.18}, {"pair": "Eu–Eu", "distance_Å": 10.76, "neighbours": 8, "J_meV": -0.65}, {"pair": "Eu–Eu", "distance_Å": 11.16, "neighbours": 2, "J_meV": 0.13}, {"pair": "Eu–Eu", "distance_Å": 12.39, "neighbours": 16, "J_meV": -0.09}]}, "measured": ["The measured magnetic order is antiferromagnetic, in a helical pattern, at 7 K, by resonant magnetic x-ray scattering, on a single crystal (Vibhakar et al., arXiv:2403.10159, 2024).", "The measured Néel temperature is 15.4 K, by neutron diffraction, on a single crystal (quoted by Vibhakar et al., arXiv:2403.10159, 2024).", "A real order can be non-collinear, or repeat over a longer distance than any of the few arrangements that are calculated.", "Measured: Curie-Weiss temperature 13 K."], "ground_state": {"method": "r²SCAN", "program": "dft", "energy_above_hull_meV_per_atom": 0, "magnetic_order": "ferromagnetic", "kind_of_order_is_decided_in_this_method": false}, "notes_on_the_results": {"notes": ["Europium's couplings are weak, so they can be sensitive to the PAW data, to the U, and to the orbitals on which that acts, which here are orthogonalised pseudo-atomic ones.", "In this calculation it is a metal.", "All of one atom's couplings add up to: Eu +5.79 meV. The model fades them out between 12 and 24 Å, and each sum is of the faded ones, though the chief couplings are given whole.", "Cooled in UppASD, the model ends in a spiral with a period of about 22 Å, 1.4 meV per spin below this order. That gain is 31.8% of the cooled state's energy. In that state the Eu–Eu pairs at 6.14 Å that are parallel in this order have a mean cosine of +0.31, and the Eu–Eu pairs at 10.76 Å that are parallel in this order have a mean cosine of −0.31.", "In a classical Monte Carlo (UppASD) the cooled state orders at 24 K, against 32 K in mean field. Since that state isn't the collinear order that was calculated, neither of its temperatures is given as a value. Couplings from small turns may not hold so far from the calculated order, so they suggest only that turning some spins would lower it.", "The response is on a k-mesh of 864 points, with a smearing of 0.1 eV.", "A metal's distant couplings converge slowly. In our test on 142 metals of up to 16 atoms, by the force theorem, a k-mesh 1.5 times as fine, with the couplings faded out by 36 Å, changed the mean-field temperature by a median 1%. It changed those stiffnesses and magnon speeds that we would give as values by a median 3%, and one in ten by over 14%, and it reversed the order's stability against small turns in 9 of the metals.", "The remaining notes are on the crystal's structure and ground state.", "The magnetic order is undecided, since the lowest states are too close to rank with confidence."]}, "run_times": {"this_property": ["r²SCAN+U single point (5 atoms, 147 k-points, spin-polarised, light settings): 6 s on 4 vCPUs (AMD EPYC).", "r²SCAN+U single point with exchange couplings (5 atoms, 864 k-points, spin-polarised): 7.5 min on 4 vCPUs (Intel Xeon).", "UppASD, classical Heisenberg Monte Carlo temperature scan with the model's ground state (1 spin and 270 couplings per cell, supercells of some thousands of spins): 6.5 min on 2 vCPUs (AMD EPYC).", "Together these used 43 vCPU-minutes."]}}